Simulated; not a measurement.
{"formula": "BaSrVS4", "space_group": "P2_1/m", "property": "relaxed structure and formation energy", "method": {"name": "r²SCAN+rVV10", "program": "dft", "known_error": "On compounds with a large volume per atom in our tests, it missed measured formation enthalpies by 0.06 eV per atom and volumes by 1.7% on average. Its competing phases and elements may have used one too. Put on one zero, their energies agreed within 0.13 meV per atom in nine of ten, but about one magnetic run in fifty ended in another state."}, "notes": ["A learned potential took the relaxation's first steps, and DFT finished it. No distortion of lower symmetry was looked for, except any that an order of spins or orbitals brings, so the crystal may be unstable against one.", "The hull is built from a list of measured and predicted phases of these elements, in the same method. Most of those were relaxed by a learned potential and then loosely by DFT, which in a few left the potential's cell as it was.", "In our tests the cohesive energies of 22 transition metals missed by 0.4 eV per atom on average, and a compound carries its elements' errors in proportion.", "A label such as S1 counts that element's sites, in the structure's order.", "Our list of phases has no other structure of this formula, so none was compared.", "r²SCAN+rVV10 can choose the wrong magnetic order, or give one to a crystal that really has none."], "caution": "Some of these results are doubtful; see the notes after them.", "values": {"formation_energy_eV_per_atom": -1.876, "energy_above_hull_meV_per_atom": 41, "cohesive_energy_eV_per_atom": 4.93, "band_gap_eV": 0.14, "gap_is_direct": false, "least_direct_gap_eV": 0.23, "density_g_per_cm3": 3.7, "volume_Å3_per_atom": 25.91, "magnetic_order": "ferromagnetic", "kind_of_order_is_decided_in_this_method": false, "net_moment_μB_per_formula_unit": 1.0, "dimensions_of_bonding": 3, "is_polar": false, "nearest_neighbours_Å": {"V–S": 2.19, "Sr–S": 2.99, "Ba–S": 3.16}, "neighbours": {"Ba": "8 S at 3.16 to 3.40 Å", "Sr": "8 S at 2.99 to 3.46 Å [1 more S at 3.91 Å]", "V": "4 S (3 at 2.19 and 1 at 2.22 Å) [VS₄ tetrahedron, angles 100 to 114°]", "S1": "1 V at 2.19 Å, 3 Sr (1 at 3.05 and 2 at 3.46 Å) and 1 Ba at 3.20 Å", "S2": "1 V at 2.22 Å, 1 Sr at 2.99 Å and 3 Ba (1 at 3.16 and 2 at 3.40 Å)", "S3": "1 V at 2.19 Å, 2 Sr at 3.04 and 3.13 Å and 2 Ba at 3.25 and 3.27 Å"}, "shortest_distances_of_other_pairs_Å": {"Sr–V": 3.56, "Ba–V": 3.87}, "lowest_mixture_of_other_formulas": [{"formula": "Ba3V2S8", "space_group": "R-3m", "share_of_atoms": 0.413, "formation_energy_eV_per_atom": -1.718, "structure_is_from": "OQMD"}, {"formula": "SrS", "space_group": "Fm-3m", "share_of_atoms": 0.286, "formation_energy_eV_per_atom": -2.489, "structure_is_from": "the Materials Project"}, {"formula": "Ba3V2S7", "space_group": "P6_3", "share_of_atoms": 0.191, "formation_energy_eV_per_atom": -1.835, "structure_is_by_analogy": true}, {"formula": "V3S4", "space_group": "C2/m", "share_of_atoms": 0.111, "formation_energy_eV_per_atom": -1.323, "structure_is_from": "the Materials Project"}], "energy_above_that_mixture_meV_per_atom": 41}, "structure": {"cell": {"a": 6.709, "b": 6.574, "c": 8.678, "beta": 108.63}, "sites": [["Ba", "2e", 0.213, 0.25, 0.4254], ["Sr", "2e", 0.2781, 0.25, 0.9527], ["V", "2e", 0.7135, 0.25, 0.8028], ["S", "2e", 0.8899, 0.25, 0.0634], ["S", "2e", 0.9149, 0.25, 0.6432], ["S", "4f", 0.5073, 0.0054, 0.2546]], "relaxed_in": "r²SCAN+rVV10", "before_relaxation": {"source": "a calculated one from the Alexandria database", "space_group": "P2_1/m", "cell": {"a": 6.822, "b": 6.687, "c": 8.7, "beta": 108.24}, "sites": [["Ba", "2e", 0.22, 0.25, 0.4278], ["Sr", "2e", 0.2766, 0.25, 0.9513], ["V", "2e", 0.7206, 0.25, 0.8062], ["S", "2e", 0.8941, 0.25, 0.0656], ["S", "2e", 0.916, 0.25, 0.6433], ["S", "4f", 0.4982, 0.003, 0.2497]]}}, "notes_on_the_results": {"notes": ["Through its 8 S, Ba shares faces with 2 Sr, edges with 4 Ba, 2 Sr and 3 V, and corners with 2 Ba, 4 Sr and 2 V. Through its 8 S, Sr shares faces with 2 Ba, edges with 2 Ba, 4 Sr and 4 V, and corners with 4 Ba and 2 Sr. Through its 4 S, V shares edges with 3 Ba and 4 Sr, and corners with 2 Ba.", "The formation energy is relative to bcc Ba, fcc Sr (ferromagnetic in r²SCAN+rVV10, unlike the real metal; the moments lower that metal by about 8 meV per Sr atom), bcc V and orthorhombic S₈.", "The magnetic order is undecided, since an order that lay near or below parallel spins in rougher runs has no final run on this structure.", "A distortion to a lower symmetry strains the crystal by up to 0.5% and shifts atoms by up to 0.03 Å, which is averaged out in the structure that is given.", "The band gap is indirect, from a point near k = (0.39, 0.01, −0.6) to a point near k = (0.06, 0.17, −0.16). Both edges of the gap belong to the majority spin. The least direct gap within one spin lies at a point near k = (0.12, 0.25, −0.12). Here k is in the reciprocal axes of the conventional cell.", "Calculated moments can open a gap as narrow as this crystal's in one that is really a metal, as r²SCAN's do in TaSe₂, though a real gap may also be wider."]}, "run_times": {"relaxation_and_ground_state": ["The learned potential PET-OMat, first guess at the structure, which DFT may not use (14 atoms): 16 s on 4 vCPUs (AMD EPYC).", "r²SCAN+rVV10 single point, 2 runs (14 atoms): 12 s (60 k-points, light settings) and 20 s (24 k-points, spin-polarised) on 4 vCPUs (AMD EPYC).", "r²SCAN+rVV10 single point, 22 runs (spin-polarised): from 10 s (14 atoms, 72 k-points, light settings) to 58 s (28 atoms, 60 k-points) on 16 vCPUs (AMD EPYC), summing to 7.4 min.", "r²SCAN+rVV10 relaxation, 5 runs (spin-polarised): from 38 s (14 atoms, 96 k-points, 7 steps) to 3.3 min (28 atoms, 60 k-points, 6 steps) on 16 vCPUs (AMD EPYC), summing to 8.3 min.", "r²SCAN+rVV10 single point with band energies, 3 runs (14 atoms, 96 k-points, spin-polarised): from 27 s (bands at 15 k-points) to 56 s (bands at 197 k-points) on 16 vCPUs (AMD EPYC), summing to 1.9 min.", "Together these used 4.8 vCPU-hours."]}}